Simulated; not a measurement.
{"subject": "A step of wet etching: the Si–H bond of Si(OH)₂F–H, attacked in water by peracetic acid, as an oxidant, with 3 further water molecules", "context": "The molecule can be a dissolved product of etching. The etchant is met in mixtures of HF, H₂O₂ and acetic acid. Clusters and etchants are crossed systematically, so this needn't be a workable etch, and one step's rate isn't a film's etch rate.", "cluster_smiles": "O[Si:1](O)(F)[H:2]", "etchant_smiles": "[OH:3][O:4]C(C)=O", "numbered_atoms": "1 is the centre, 2 leaves it, and 3 or an atom like it attacks, and parts from 4. Protons on N, O, S and halogens are free to move, so the names are of the starting forms.", "total_charge": 0, "method": {"search": "A learned potential (OrbMol-v2), with a correction for the solvent that we fitted to DFT, searched at random for the complexes, intermediates and saddles, with protons passing directly or by way of the other molecules. It kept only paths on which the named etchant breaks the named bond, though a water may bind the centre too, and which leave the cluster's other bonds whole. So an attack by another of the molecules, on another bond or on a capping group may be faster. Most of that search ran on a quicker network that we taught to copy the potential, which then refined the lowest. All structures are closed shells, so no path by way of radicals, or of the solid's own electrons and holes, was searched.", "structures_and_vibrations": "B3LYP-D4 in PySCF, in a C-PCM continuum of water with SMD's radii (but at least 2 Å for metals), then converged the lowest candidates, followed each saddle downhill to both its ends by relaxations in short steps, and gave the vibrations, by differences of its forces. Its basis is def2-SVP on H to F, and def2-TZVP on heavier atoms without the main groups' f functions, with diffuse functions on N, chalcogens and halogens. Every structure, vibration and energy here is from DFT or beyond. ", "energies": "Final energies are single points by PySCF, in the def2-TZVPD basis with density fitting, in SMD's continuum of water at 25 °C, with SMD18's radii for Br and I and at least 2 Å for each metal. Elements past Kr have def2's scalar-relativistic core potentials, and there is no other relativity, no spin–orbit coupling and no counterpoise correction. The second continuum is C-PCM, with 1.2 times the van der Waals radii (1.32 Å for H, and at least 2.4 Å for metals) and no surface tensions. The values in a vacuum are on the same structures. There most ions with two or more negative charges don't bind their last electrons, which only the basis holds in. CCSD(T) is a composite estimate of its basis limit in a vacuum, with ωB97M-V's solvation energy added: Hartree–Fock in quadruple zeta, MP2's correlation extrapolated from triple and quadruple zeta (both by PySCF), and Psi4's DLPNO-CCSD(T) less its local MP2 in triple zeta, with its normal cut-offs, but for a tight one on pairs and looser ones on triples. The bases are jun-cc-pV(n+d)Z for H, B to F and Al to Cl, cc-pwCVnZ for the d block, and aug-cc-pwCVnZ less its highest diffuse shell for the heavier p block, with core potentials from Cu on. The d block's outer cores and the heavier p block's d shells are correlated, and other cores are frozen. On 14 small reactions of ours, the local approximation was 0.014 eV (0.6% of their mean size) from canonical CCSD(T) on average, and at most 0.04 eV (3%), and bound every complex a little too weakly.", "charges_and_bond_orders": "Charges, Wiberg's bond orders (both in intrinsic atomic orbitals) and frontier levels are ωB97M-V's in SMD. Atoms are numbered by their lines in that point's own structure, and angles are in degrees.", "free_energies": "A free energy adds to each method's energy the zero-point and thermal terms of a rigid rotor and harmonic oscillator, with Grimme's free-rotor entropy for soft modes, at 1 mol/L. Each state is the lowest arrangement that was found for it, with no symmetry number or entropy of conformers, so values are for one bond. Changes of conformer and of hydrogen bonds, the moves of protons away from an intermediate's centre or within the reactants' and products' complexes, and a metal's uptake of water are all taken to be fast.", "barriers_and_rates": "The barrier is the largest rise in free energy along the path, from the separate reactants, their complex, or any intermediate that is reached before that rise's top. B3LYP-D4, with estimated thermal terms, judges which minima off the path are so reached. But where such a minimum seemed deep enough to raise the barrier, and its way in lay within about 30 kJ/mol of that top, ωB97M-V at 25 °C settles it for all methods. Every method's barrier is along the path that is lowest by ωB97M-V, which needn't be its own lowest. Rates are Eyring's, with no tunnelling or recrossing. The continuum is that of pure water at 25 °C at every temperature, which is a rough stand-in for a hot or concentrated bath, and its own entropy is counted in the energy. Bringing molecules together costs a gas's entropy here, so a barrier from the separate reactants probably grows too fast with temperature, by roughly 15 kJ/mol in 100 K, and these rates give no reliable activation energy."}, "known_errors": "These calculations missed their check against measurements, in every method. On 31 measured rates of molecules in water, ωB97M-V's barriers are 13 kJ/mol (17%) off on average, which is over a hundredfold in rate. It orders 49 of 53 clearly different pairs of molecules' rates rightly, but its differences are about as far off as the measured ones are large. Against 19 etch rates of Si, Ge and their compounds, each taken as one site's barrier, it's 27 kJ/mol (30%) off, and orders only 16 of 21 clear pairs rightly, so it doesn't predict selectivities. Its 22 activation energies are 30 kJ/mol (51%) too low on average. No molecule tested an oxidation, fluoride's attack on Si, or any bond of Si or Ge but Si–O, and nothing tested HfO₂, ZrO₂, a low-k film or any III–V compound but AlN. For Si–Si and Si–H bonds, ωB97M-V's barriers are 4 kJ/mol (5%) off on average against five etch rates of silicon, in baths with no oxidant. In our oxidations by peroxides, ωB97M-V is on average 14 kJ/mol (about 12% of the barrier) above CCSD(T) at 100 highest saddles whose O–O is over 1.7 Å, by up to 49, but on average level with it at 292 shorter ones. So a barrier with a long O–O is probably too high, and its choice between two mechanisms with unlike O–O lengths is unreliable. The products' complex is the lowest oxidised form that was found, which may lie further steps beyond the last saddle. In our own tests, three new searches in place of the one, with an earlier and less thorough way of following them up, moved 102 barriers by 4 kJ/mol (6%) on average, 13 of them by over 10, and by at most 26. Converging and vibrating the structures again in a triple-zeta basis on every atom moved 21 smaller cases' barriers by 1.2 kJ/mol (1.4%) on average, and by at most 4. The forces leave out the grid's response. Adding it, on a finer grid, moved 34 structures' free energies by 0.3 kJ/mol on average (0.4% of a typical barrier), and by at most 3.", "separate_reactants": {"about": "The zero of every level is the cluster alone at 1 mol/L, and the etchant together with its waters at 1 mol/L, each in the continuum.", "cluster": {"centre": "Si2", "centre's_charge": 1.76, "centre's_neighbours": [{"atoms": "Si2–H6", "group": "H, which leaves", "length_ang": 1.46, "bond_order": 0.87, "charge": -0.2}, {"atoms": "Si2–O1", "group": "OH", "length_ang": 1.628, "bond_order": 0.79, "charge": -0.91, "hydrogen_bonds_accepted": 0, "angle_from_the_leaving_atom": 108}, {"atoms": "Si2–O3", "group": "OH", "length_ang": 1.628, "bond_order": 0.79, "charge": -0.91, "hydrogen_bonds_accepted": 0, "angle_from_the_leaving_atom": 108}, {"atoms": "Si2–F4", "group": "F", "length_ang": 1.62, "bond_order": 0.61, "charge": -0.59, "hydrogen_bonds_accepted": 0, "angle_from_the_leaving_atom": 109}], "highest_filled_eV": -11.949, "lowest_empty_eV": 0.835}, "etchant_with_its_waters": {"molecules": "C₂H₄O₃ + 3 H₂O", "highest_filled_eV": -11.032}}, "mechanism": "oxidation in several steps", "lowest_path_found": [{"point": "the reactants' complex", "molecules": "C₂H₄O₃ + SiH₃O₂F + 3 H₂O", "free_energy_at_25_C_kJ_per_mol": {"ωB97M-V": 14.6, "PBE0-D3(BJ)": 10.4, "r²SCAN-D4": 8.5, "LC-ωPBE-D3(BJ)": 15.7, "ωB97M-V in C-PCM": 19.5}, "energy_without_thermal_terms_by_ωB97M-V_kJ_per_mol": -45.2, "centre": "Si2", "centre's_charge": 1.73, "centre's_neighbours": [{"atoms": "Si2–H5", "group": "H, which leaves", "length_ang": 1.464, "bond_order": 0.86, "charge": -0.2}, {"atoms": "Si2–O1", "group": "OH", "length_ang": 1.624, "bond_order": 0.8, "charge": -0.93, "hydrogen_bonds_accepted": 0, "angle_from_the_leaving_atom": 109}, {"atoms": "Si2–O3", "group": "OH", "length_ang": 1.625, "bond_order": 0.79, "charge": -0.92, "hydrogen_bonds_accepted": 1, "angle_from_the_leaving_atom": 111}, {"atoms": "Si2–F4", "group": "F", "length_ang": 1.624, "bond_order": 0.6, "charge": -0.6, "hydrogen_bonds_accepted": 0, "angle_from_the_leaving_atom": 107}]}, {"point": "saddle 1", "what": "Between the two ends of its descents, Si2–O6 forms and H16 moves from O6 to O12.", "unstable_mode_per_cm": "230i", "that_mode_mostly_changes": ["O6–H16", "O12–H16"], "free_energy_at_25_C_kJ_per_mol": {"ωB97M-V": 47.5, "PBE0-D3(BJ)": 41.9, "r²SCAN-D4": 33.0, "LC-ωPBE-D3(BJ)": 47.2, "ωB97M-V in C-PCM": 53.9}, "energy_without_thermal_terms_by_ωB97M-V_kJ_per_mol": -8.5, "centre": "Si2", "centre's_charge": 1.7, "centre's_neighbours": [{"atoms": "Si2–H5", "group": "H, which leaves", "length_ang": 1.47, "bond_order": 0.81, "charge": -0.24}, {"atoms": "Si2–O1", "group": "OH", "length_ang": 1.656, "bond_order": 0.71, "charge": -0.9, "hydrogen_bonds_accepted": 1, "angle_from_the_leaving_atom": 118}, {"atoms": "Si2–O3", "group": "OH", "length_ang": 1.651, "bond_order": 0.74, "charge": -0.91, "hydrogen_bonds_accepted": 0, "angle_from_the_leaving_atom": 121}, {"atoms": "Si2–F4", "group": "F", "length_ang": 1.657, "bond_order": 0.54, "charge": -0.63, "hydrogen_bonds_accepted": 0, "angle_from_the_leaving_atom": 97}, {"atoms": "Si2–O6", "group": "O(O)", "length_ang": 2.148, "bond_order": 0.28, "charge": -0.47, "hydrogen_bonds_accepted": 1, "angle_from_the_leaving_atom": 75}], "other_changing_bonds": [{"atoms": "O6–H16", "length_ang": 1.299, "bond_order": 0.34}, {"atoms": "O12–H16", "length_ang": 1.131, "bond_order": 0.49}]}, {"point": "intermediate 1", "what": "an adduct", "molecules": "SiC₂H₆O₅F⁻ + H₃O⁺ + 2 H₂O", "free_energy_at_25_C_kJ_per_mol": {"ωB97M-V": 43.2, "PBE0-D3(BJ)": 39.2, "r²SCAN-D4": 30.3, "LC-ωPBE-D3(BJ)": 43.0, "ωB97M-V in C-PCM": 46.5}, "energy_without_thermal_terms_by_ωB97M-V_kJ_per_mol": -26.9, "centre": "Si2", "centre's_charge": 1.68, "centre's_neighbours": [{"atoms": "Si2–H5", "group": "H, which leaves", "length_ang": 1.477, "bond_order": 0.82, "charge": -0.26}, {"atoms": "Si2–O1", "group": "OH", "length_ang": 1.688, "bond_order": 0.67, "charge": -0.88, "hydrogen_bonds_accepted": 1, "angle_from_the_leaving_atom": 118}, {"atoms": "Si2–O3", "group": "OH", "length_ang": 1.686, "bond_order": 0.67, "charge": -0.88, "hydrogen_bonds_accepted": 1, "angle_from_the_leaving_atom": 123}, {"atoms": "Si2–F4", "group": "F", "length_ang": 1.726, "bond_order": 0.48, "charge": -0.66, "hydrogen_bonds_accepted": 0, "angle_from_the_leaving_atom": 91}, {"atoms": "Si2–O6", "group": "O(O)", "length_ang": 1.835, "bond_order": 0.46, "charge": -0.55, "hydrogen_bonds_accepted": 0, "angle_from_the_leaving_atom": 91}]}, {"point": "saddle 2", "what": "Between the two ends of its descents, H5–O6 forms, Si2–H5 breaks and O6–O7 breaks.", "unstable_mode_per_cm": "627i", "that_mode_mostly_changes": ["H5–O6", "O6–O7"], "free_energy_at_25_C_kJ_per_mol": {"ωB97M-V": 94.8, "PBE0-D3(BJ)": 71.1, "r²SCAN-D4": 38.2, "LC-ωPBE-D3(BJ)": 112.2, "ωB97M-V in C-PCM": 103.6}, "energy_without_thermal_terms_by_ωB97M-V_kJ_per_mol": 30.6, "centre": "Si2", "centre's_charge": 1.77, "centre's_neighbours": [{"atoms": "Si2–H5", "group": "H, which leaves", "length_ang": 1.561, "bond_order": 0.55, "charge": -0.13}, {"atoms": "Si2–O1", "group": "OH", "length_ang": 1.67, "bond_order": 0.68, "charge": -0.89, "hydrogen_bonds_accepted": 1, "angle_from_the_leaving_atom": 116}, {"atoms": "Si2–O3", "group": "OH", "length_ang": 1.675, "bond_order": 0.69, "charge": -0.88, "hydrogen_bonds_accepted": 1, "angle_from_the_leaving_atom": 130}, {"atoms": "Si2–F4", "group": "F", "length_ang": 1.658, "bond_order": 0.54, "charge": -0.62, "hydrogen_bonds_accepted": 0, "angle_from_the_leaving_atom": 92}, {"atoms": "Si2–O6", "group": "O(O)", "length_ang": 1.734, "bond_order": 0.61, "charge": -0.56, "hydrogen_bonds_accepted": 0, "angle_from_the_leaving_atom": 61}], "other_changing_bonds": [{"atoms": "H5–O6", "length_ang": 1.691, "bond_order": 0.23}, {"atoms": "O6–O7", "length_ang": 1.719, "bond_order": 0.62}]}, {"point": "the products' complex", "molecules": "SiH₃O₃F + C₂H₄O₂ + 3 H₂O", "free_energy_at_25_C_kJ_per_mol": {"ωB97M-V": -436.1, "PBE0-D3(BJ)": -436.5, "r²SCAN-D4": -435.7, "LC-ωPBE-D3(BJ)": -436.8, "ωB97M-V in C-PCM": -435.2}, "energy_without_thermal_terms_by_ωB97M-V_kJ_per_mol": -502.3, "centre": "Si2", "centre's_charge": 2.0, "centre's_neighbours": [{"atoms": "Si2–H5", "group": "H(O), which leaves", "length_ang": 2.857, "bond_order": 0, "charge": 0.39}, {"atoms": "Si2–O1", "group": "OH", "length_ang": 1.615, "bond_order": 0.8, "charge": -0.93, "hydrogen_bonds_accepted": 0}, {"atoms": "Si2–O3", "group": "OH", "length_ang": 1.633, "bond_order": 0.74, "charge": -0.91, "hydrogen_bonds_accepted": 0}, {"atoms": "Si2–F4", "group": "F", "length_ang": 1.606, "bond_order": 0.63, "charge": -0.58, "hydrogen_bonds_accepted": 0}, {"atoms": "Si2–O6", "group": "OH", "length_ang": 1.629, "bond_order": 0.76, "charge": -0.92, "hydrogen_bonds_accepted": 1}], "imaginary_modes_counted_as_real_per_cm": ["4i"]}], "barrier": {"at_25_C_kJ_per_mol": {"ωB97M-V": 94.8, "PBE0-D3(BJ)": 71.1, "r²SCAN-D4": 38.2, "LC-ωPBE-D3(BJ)": 112.2, "ωB97M-V in C-PCM": 103.6}, "range_over_the_methods_kJ_per_mol": 74.0, "that_range_as_percent_of_ωB97M-V's_barrier": 78, "by_ωB97M-V_it_runs": "from the separate reactants to saddle 2", "its_parts_by_ωB97M-V_kJ_per_mol": {"energy_in_a_vacuum": 36.8, "the_continuum": -6.2, "zero_point_energy": 7.8, "thermal_enthalpy": -5.0, "minus_T_times_entropy": 61.4}, "the_same_rise_by_the_structures'_B3LYP-D4_kJ_per_mol": 66.6}, "rates": [{"celsius": 25, "barrier_by_ωB97M-V_kJ_per_mol": 94.8, "log10_of_the_rate_per_second_with_1_mol_per_L_of_etchant": {"ωB97M-V": -3.8, "PBE0-D3(BJ)": 0.3, "r²SCAN-D4": 6.1, "LC-ωPBE-D3(BJ)": -6.9, "ωB97M-V in C-PCM": -5.4}, "log10_of_the_dilute_rate_constant_from_the_separate_reactants_by_ωB97M-V_L_per_mol_s": -3.8}, {"celsius": 80, "barrier_by_ωB97M-V_kJ_per_mol": 106.1, "log10_of_the_rate_per_second_with_1_mol_per_L_of_etchant": {"ωB97M-V": -2.8, "PBE0-D3(BJ)": 0.7, "r²SCAN-D4": 5.5, "LC-ωPBE-D3(BJ)": -5.4, "ωB97M-V in C-PCM": -4.1}}], "another_path": {"mechanism": "oxidation in several steps", "points": ["the reactants' complex", "saddle 1", "intermediate 1", {"point": "saddle 3", "what": "Between the two ends of its descents, H25 moves from O12 to O3.", "unstable_mode_per_cm": "544i", "that_mode_mostly_changes": ["O3–H25", "O12–H25"], "free_energy_at_25_C_kJ_per_mol": {"ωB97M-V": 50.4, "PBE0-D3(BJ)": 45.7, "r²SCAN-D4": 33.9, "LC-ωPBE-D3(BJ)": 51.3, "ωB97M-V in C-PCM": 56.5}, "energy_without_thermal_terms_by_ωB97M-V_kJ_per_mol": -6.0, "centre": "Si2", "centre's_charge": 1.68, "centre's_neighbours": [{"atoms": "Si2–H5", "group": "H, which leaves", "length_ang": 1.481, "bond_order": 0.8, "charge": -0.23}, {"atoms": "Si2–O1", "group": "OH", "length_ang": 1.676, "bond_order": 0.7, "charge": -0.89, "hydrogen_bonds_accepted": 1, "angle_from_the_leaving_atom": 124}, {"atoms": "Si2–O3", "group": "OH", "length_ang": 1.714, "bond_order": 0.61, "charge": -0.8, "hydrogen_bonds_accepted": 1, "angle_from_the_leaving_atom": 123}, {"atoms": "Si2–F4", "group": "F", "length_ang": 1.696, "bond_order": 0.49, "charge": -0.66, "hydrogen_bonds_accepted": 0, "angle_from_the_leaving_atom": 92}, {"atoms": "Si2–O6", "group": "O(O)", "length_ang": 1.825, "bond_order": 0.51, "charge": -0.55, "hydrogen_bonds_accepted": 0, "angle_from_the_leaving_atom": 81}], "other_changing_bonds": [{"atoms": "O3–H25", "length_ang": 1.23, "bond_order": 0.39}, {"atoms": "O12–H25", "length_ang": 1.188, "bond_order": 0.44}]}, {"point": "intermediate 2", "what": "an adduct", "molecules": "SiC₂H₇O₅F + 3 H₂O", "free_energy_at_25_C_kJ_per_mol": {"ωB97M-V": 48.2, "PBE0-D3(BJ)": 46.0, "r²SCAN-D4": 35.5, "LC-ωPBE-D3(BJ)": 50.5, "ωB97M-V in C-PCM": 52.8}, "energy_without_thermal_terms_by_ωB97M-V_kJ_per_mol": -13.7, "centre": "Si2", "centre's_charge": 1.68, "centre's_neighbours": [{"atoms": "Si2–H5", "group": "H, which leaves", "length_ang": 1.479, "bond_order": 0.81, "charge": -0.22}, {"atoms": "Si2–O1", "group": "OH", "length_ang": 1.668, "bond_order": 0.71, "charge": -0.89, "hydrogen_bonds_accepted": 1, "angle_from_the_leaving_atom": 124}, {"atoms": "Si2–O3", "group": "OH₂", "length_ang": 1.743, "bond_order": 0.55, "charge": -0.73, "hydrogen_bonds_accepted": 0, "angle_from_the_leaving_atom": 122}, {"atoms": "Si2–F4", "group": "F", "length_ang": 1.688, "bond_order": 0.5, "charge": -0.65, "hydrogen_bonds_accepted": 0, "angle_from_the_leaving_atom": 92}, {"atoms": "Si2–O6", "group": "O(O)", "length_ang": 1.809, "bond_order": 0.52, "charge": -0.55, "hydrogen_bonds_accepted": 0, "angle_from_the_leaving_atom": 81}]}, {"point": "saddle 4", "what": "Between the two ends of its descents, H5–O6 forms, Si2–H5 breaks, O6–O7 breaks and H15 moves from O3 to O12.", "unstable_mode_per_cm": "638i", "that_mode_mostly_changes": ["H5–O6", "O6–O7"], "free_energy_at_25_C_kJ_per_mol": {"ωB97M-V": 104.4, "PBE0-D3(BJ)": 80.6, "r²SCAN-D4": 46.1, "LC-ωPBE-D3(BJ)": 121.5, "ωB97M-V in C-PCM": 107.9}, "energy_without_thermal_terms_by_ωB97M-V_kJ_per_mol": 47.6, "centre": "Si2", "centre's_charge": 1.78, "centre's_neighbours": [{"atoms": "Si2–H5", "group": "H, which leaves", "length_ang": 1.559, "bond_order": 0.55, "charge": -0.11}, {"atoms": "Si2–O1", "group": "OH", "length_ang": 1.647, "bond_order": 0.74, "charge": -0.9, "hydrogen_bonds_accepted": 1, "angle_from_the_leaving_atom": 124}, {"atoms": "Si2–O3", "group": "OH₂", "length_ang": 1.72, "bond_order": 0.57, "charge": -0.75, "hydrogen_bonds_accepted": 0, "angle_from_the_leaving_atom": 123}, {"atoms": "Si2–F4", "group": "F", "length_ang": 1.653, "bond_order": 0.55, "charge": -0.62, "hydrogen_bonds_accepted": 0, "angle_from_the_leaving_atom": 93}, {"atoms": "Si2–O6", "group": "O(O)", "length_ang": 1.718, "bond_order": 0.64, "charge": -0.56, "hydrogen_bonds_accepted": 0, "angle_from_the_leaving_atom": 61}], "other_changing_bonds": [{"atoms": "O3–H15", "length_ang": 1.067, "bond_order": 0.57}, {"atoms": "H5–O6", "length_ang": 1.672, "bond_order": 0.24}, {"atoms": "O6–O7", "length_ang": 1.728, "bond_order": 0.6}, {"atoms": "O12–H15", "length_ang": 1.421, "bond_order": 0.25}]}, "the products' complex"], "barrier_at_25_C_kJ_per_mol": {"ωB97M-V": 104.4, "PBE0-D3(BJ)": 80.6, "r²SCAN-D4": 46.1, "LC-ωPBE-D3(BJ)": 121.5, "ωB97M-V in C-PCM": 107.9}}, "net_reaction": {"about": "That bond's reaction with the neutral reagent, between separate molecules in the continuum with no explicit water, each at 1 mol/L but for water, which is pure. The path's own products may differ from these, as by taking up water. Against eight measured equilibria, ωB97M-V's net reactions are 28 kJ/mol (109%) too favourable for the four in which HF replaces a borate's OH, and 6 (47%) off on average for the rest.", "smiles": "CC(=O)OO + O[SiH](O)F >> CC(=O)O + O[Si](O)(O)F", "free_energy_at_25_C_kJ_per_mol": {"ωB97M-V": -447.6, "PBE0-D3(BJ)": -439.7, "r²SCAN-D4": -437.4, "LC-ωPBE-D3(BJ)": -449.1, "CCSD(T)": -457.4, "ωB97M-V in C-PCM": -443.3}, "energy_without_thermal_terms_by_ωB97M-V_kJ_per_mol": -455.6}, "other_saddles_or_held_points": {"about": "These are the structures' own B3LYP-D4 energies, with no thermal terms, above the reactants' complex. None is on the paths above.", "list": [{"between": ["the reactants' complex", "an adduct"], "is_a_saddle": true, "energy_kJ_per_mol": 31.0, "changing_bonds_ang": ["Si–O 2.32"]}, {"between": ["the reactants' complex", "intermediate 2"], "is_a_saddle": true, "energy_kJ_per_mol": 70.9, "changing_bonds_ang": ["Si–O 2.05", "O–H 1.69", "O–H 1.31", "O–H 1.13"]}]}, "starts_in_the_search": 8371, "series": ["Si–H, with OH or F on the centre, in which what changes is the number of F groups on the centre", "Si(OH)₂F–H with each etchant"], "structures_ang": {"the separate cluster": ["O -0.357 -1.376 -0.333", "Si -0.081 0.226 -0.416", "O -0.320 1.043 0.971", "F 1.457 0.446 -0.872", "H 0.109 -1.949 0.297", "H -0.956 0.791 -1.438", "H 0.148 0.819 1.791"], "the reactants' complex": ["O 1.510 -0.420 2.273", "Si 2.612 -0.467 1.081", "O 2.012 -0.940 -0.353", "F 3.224 1.025 0.889", "H 3.716 -1.338 1.487", "O -3.157 0.232 -0.019", "O -2.347 1.400 0.140", "C -1.270 1.208 0.929", "C -0.482 2.470 1.080", "O -1.000 0.130 1.423", "O -1.652 -1.024 -1.753", "O -0.080 -2.827 -0.516", "O 0.552 0.634 -1.853", "H 0.575 -0.182 2.050", "H 1.494 -0.305 -0.945", "H -2.643 -0.292 -0.717", "H -0.967 3.322 0.588", "H 0.513 2.304 0.640", "H -0.351 2.671 2.154", "H -2.058 -1.403 -2.548", "H -1.148 -1.763 -1.313", "H 0.712 -2.257 -0.396", "H -0.386 -3.021 0.384", "H 0.898 0.740 -2.752", "H -0.276 0.105 -1.950"], "saddle 1": ["O -1.798 -0.364 0.132", "Si -1.434 -0.571 1.734", "O -1.037 -2.093 2.236", "F -3.001 -0.622 2.269", "H -1.011 0.614 2.494", "O 0.638 -0.305 1.232", "O 1.450 -1.337 0.646", "C 1.279 -1.502 -0.680", "C 2.227 -2.525 -1.223", "O 0.459 -0.878 -1.329", "O -2.571 2.163 -0.658", "O 1.516 1.810 0.420", "O -0.039 2.828 -1.324", "H -1.023 -0.431 -0.470", "H -0.125 -2.384 2.094", "H 1.098 0.832 0.805", "H 1.658 -3.239 -1.836", "H 2.770 -3.048 -0.427", "H 2.944 -2.006 -1.879", "H -3.200 2.120 -1.394", "H -2.426 1.227 -0.383", "H 1.588 2.438 1.159", "H 0.873 2.220 -0.280", "H -0.990 2.596 -1.137", "H 0.152 2.457 -2.200"], "intermediate 1": ["O 1.684 0.807 -1.003", "Si 1.656 1.195 0.639", "O 0.517 2.309 1.190", "F 2.841 2.431 0.433", "H 2.545 0.448 1.552", "O 0.299 -0.011 0.905", "O 0.844 -1.328 0.776", "C -0.055 -2.239 0.412", "C 0.543 -3.611 0.358", "O -1.228 -1.986 0.167", "O -2.308 0.237 -0.701", "O -2.157 2.162 0.950", "O -0.587 0.852 -2.466", "H 2.368 1.281 -1.500", "H 0.832 3.225 1.194", "H -2.544 1.951 1.814", "H 0.037 -4.237 1.109", "H 0.340 -4.041 -0.634", "H 1.622 -3.598 0.553", "H -1.887 -0.568 -0.265", "H -1.177 2.235 1.103", "H -2.285 1.008 -0.008", "H -1.648 0.496 -1.458", "H 0.269 0.807 -1.962", "H -0.521 0.175 -3.157"], "saddle 2": ["O -1.067 1.508 0.232", "Si -0.482 1.429 1.794", "O -0.358 -0.146 2.351", "F -1.932 1.706 2.548", "H 0.137 2.742 2.368", "O 1.202 1.739 1.521", "O 2.188 0.561 0.750", "C 2.014 0.416 -0.528", "C 3.023 -0.501 -1.177", "O 1.118 0.962 -1.191", "O -2.387 -0.458 -0.799", "O -1.998 -2.034 1.175", "O -0.551 -0.845 -2.551", "H -0.311 1.455 -0.409", "H 0.520 -0.543 2.240", "H -1.450 -1.411 1.714", "H 2.488 -1.218 -1.817", "H 3.639 -1.029 -0.440", "H 3.669 0.118 -1.820", "H -1.713 -0.683 -1.544", "H -1.993 0.381 -0.373", "H -2.300 -1.172 -0.060", "H -2.787 -2.218 1.708", "H -0.786 -0.570 -3.452", "H 0.116 -0.192 -2.241"], "the products' complex": ["O 2.074 0.800 2.087", "Si 1.476 -0.474 1.296", "O -0.108 -0.759 1.572", "F 2.265 -1.752 1.865", "H -0.994 -1.588 0.391", "O 1.743 -0.358 -0.307", "O -0.032 -1.696 -1.789", "C -1.125 -2.161 -1.463", "C -2.031 -2.880 -2.415", "O -1.607 -2.072 -0.236", "O 1.323 2.287 -1.269", "O -1.486 1.451 1.947", "O 0.714 2.985 1.285", "H 1.666 1.686 1.892", "H -0.691 0.050 1.736", "H 1.104 -0.861 -0.884", "H -1.590 -2.911 -3.418", "H -3.008 -2.374 -2.443", "H -2.203 -3.904 -2.046", "H 1.562 1.364 -1.038", "H 2.133 2.672 -1.638", "H -2.205 1.546 1.304", "H -0.824 2.140 1.703", "H 0.927 2.913 0.319", "H 0.913 3.896 1.548"], "saddle 3": ["O -0.533 1.726 1.104", "Si -0.186 0.357 2.006", "O -0.673 -1.102 1.251", "F -1.701 0.434 2.764", "H 0.529 0.391 3.303", "O 1.531 0.205 1.406", "O 1.747 -0.057 -0.006", "C 1.972 1.034 -0.756", "C 2.402 0.651 -2.140", "O 1.839 2.173 -0.343", "O -2.811 1.385 -0.417", "O -2.842 -1.145 0.187", "O 0.972 -2.798 0.043", "H 0.234 2.097 0.626", "H 0.536 -3.300 -0.663", "H 1.569 -2.182 -0.416", "H 3.490 0.814 -2.209", "H 1.907 1.312 -2.865", "H 2.183 -0.401 -2.360", "H -1.981 1.615 0.071", "H -2.630 1.592 -1.347", "H -2.926 -0.189 -0.155", "H -2.822 -1.726 -0.593", "H -0.027 -1.711 0.788", "H -1.781 -1.176 0.720"], "intermediate 2": ["O -0.641 1.746 0.892", "Si -0.229 0.455 1.864", "O -0.595 -1.088 1.139", "F -1.764 0.428 2.566", "H 0.439 0.575 3.178", "O 1.491 0.343 1.314", "O 1.760 0.037 -0.079", "C 1.951 1.110 -0.866", "C 2.447 0.696 -2.218", "O 1.743 2.254 -0.503", "O -2.901 1.215 -0.647", "O -2.866 -1.380 0.111", "O 1.002 -2.720 -0.017", "H 0.110 2.140 0.406", "H -1.562 -1.265 0.771", "H 1.736 -2.165 -0.333", "H 2.304 -0.377 -2.397", "H 3.524 0.927 -2.264", "H 1.933 1.291 -2.985", "H -2.088 1.494 -0.163", "H -2.694 1.343 -1.586", "H -3.007 -0.452 -0.222", "H -3.578 -1.545 0.749", "H 1.406 -3.349 0.603", "H 0.079 -1.715 0.688"], "saddle 4": ["O -0.728 1.656 0.741", "Si -0.277 0.445 1.761", "O -0.711 -1.094 1.127", "F -1.611 0.503 2.734", "H 0.696 0.629 2.966", "O 1.415 0.333 1.486", "O 2.081 -0.024 -0.068", "C 2.066 0.961 -0.927", "C 2.913 0.689 -2.148", "O 1.451 2.020 -0.774", "O -3.204 1.182 -0.457", "O -3.042 -1.386 0.320", "O 0.863 -2.494 -0.280", "H 0.013 1.930 0.142", "H -1.720 -1.270 0.829", "H 1.575 -1.834 -0.405", "H 3.068 -0.385 -2.309", "H 3.893 1.165 -1.983", "H 2.443 1.151 -3.027", "H -2.321 1.454 -0.113", "H -3.153 1.306 -1.417", "H -3.237 -0.464 -0.010", "H -3.682 -1.559 1.030", "H 1.269 -3.229 0.208", "H -0.062 -1.685 0.573"]}, "run_times": ["search by a learned potential (OrbMol-v2) plus a model of solvation (25 atoms): 642 s on 32 vCPUs (Intel Xeon).", "convergence of saddles, with the descents to their ends, by B3LYP-D4 in C-PCM water, in PySCF, 10 runs (25 atoms): 41 to 925 s each on 8 vCPUs (AMD EPYC, Intel Xeon).", "relaxation of the lowest candidates by B3LYP-D4 in C-PCM water, in PySCF, 4 runs (25 atoms): 360 to 481 s each on 8 vCPUs (AMD EPYC, Intel Xeon).", "vibrations by B3LYP-D4 in C-PCM water, in PySCF, 9 runs (18 to 25 atoms): 214 to 830 s each on 16 vCPUs (AMD EPYC, Intel Xeon).", "search by a learned potential (OrbMol-v2) plus a model of solvation, 4 runs (7 to 9 atoms): 22 to 279 s each on 4 vCPUs (AMD EPYC).", "relaxation of the lowest candidates by B3LYP-D4 in C-PCM water, in PySCF, 5 runs (7 to 18 atoms): 30 to 246 s each on 4 vCPUs (AMD EPYC).", "vibrations by B3LYP-D4 in C-PCM water, in PySCF, 4 runs (7 to 9 atoms): 45 to 67 s each on 4 vCPUs (AMD EPYC).", "search by a learned potential (OrbMol-v2) plus a model of solvation (18 atoms): 634 s on 16 vCPUs (AMD EPYC).", "def2-TZVPD single points in PySCF, in four functionals in SMD water, and in ωB97M-V also in C-PCM and a vacuum, 13 runs (7 to 25 atoms): 44 to 1,193 s each on 4 vCPUs (AMD EPYC)."]}